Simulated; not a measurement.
{"formula": "KUVCl6", "space_group": "P-31c", "property": "refractive index and optical absorption", "method": {"name": "r²SCAN+U+rVV10 by independent particles, moved to HSE06's gap, without excitons, local fields, phonons or spin–orbit coupling", "program": "dft", "known_error": "We have no test on magnets, and in our tests on 54 other crystals with direct gaps over 1.2 eV, it missed the refractive index measured below the gap by 3% on average."}, "notes": ["Spin–orbit coupling, which is left out, splits a partly filled f shell, and may change the gap and this spectrum markedly.", "The onsets share the error of HSE06's gap. We have no test on such magnets, and in our tests on four magnetic dioxides of actinides HSE06 missed the measured gap by 0.3 eV on average.", "Coordinates of k are in the reciprocal axes of the conventional cell.", "The remaining notes are on the crystal's structure and ground state.", "A partly filled 5f shell has several states in r²SCAN, and a calculation can end in one that is up to 0.1 eV per atom above the lowest, with another gap and another ranking of the magnetic orders. In our tests against measurement, r²SCAN bound uranium's fluorides and chlorides too strongly, by 0.06 to 0.24 eV per atom, and most at its highest valences.", "The ground state's moments on uranium are the spins alone, without the orbital moments that spin–orbit coupling brings. The real moments on uranium, and their order, may be quite different, or they may vanish.", "r²SCAN puts the filled 5f levels of uranium too high and the empty ones too low, so the real gap may be much wider than r²SCAN's, as it was by 1.5 to 2 eV in our tests of three dioxides.", "With spin–orbit coupling a gap in r²SCAN+U+rVV10 is usually too narrow, so it needn't be nearer the real one than the gap without.", "r²SCAN+U+rVV10 can choose the wrong magnetic order, or give one to a crystal that really has none."], "caution": "The crystal's structure or ground state is in some doubt; see the notes after the results.", "structure": {"cell": {"a": 6.828, "c": 13.088}, "sites": [["K", "2b", 0, 0, 0], ["U", "2c", "1/3", "2/3", 0.25], ["V", "2d", "2/3", "1/3", 0.25], ["Cl", "12i", 0.0286, 0.3787, 0.6371]], "relaxed_in": "r²SCAN+U+rVV10 (U = 1 eV on V)", "starting_structure": "a calculated one from the Alexandria database"}, "values": {"refractive_index_at_long_wavelengths": 1.7, "electronic_permittivity": 2.9, "refractive_index_at_589_nm": 1.74, "refractive_index_at_589_nm_by_polarisation": {"across c": 1.76, "along c": 1.7}, "birefringence_at_long_wavelengths": 0.045, "birefringence_at_589_nm": 0.056, "abbe_number": 25, "onset_of_direct_absorption_at_1_per_μm_eV": 3.26, "onset_above_band_gap_eV": 0.01, "onset_of_direct_absorption_at_10_per_μm_eV": 3.69, "direct_absorption_at_589_nm_per_μm": 0, "efficiency_of_an_ideal_solar_cell_0.5_μm_thick_by_direct_absorption_percent": 2.0}, "ground_state": {"method": "r²SCAN+U+rVV10", "program": "dft", "energy_above_hull_meV_per_atom": 70, "magnetic_order": "ferromagnetic", "kind_of_order_is_decided_in_this_method": false}, "notes_on_the_results": {"notes": ["Every transition is moved up by 1.62 eV, which makes the least direct gap 3.26 eV, as in HSE06. That is also its band gap, to within 0.02 eV.", "The transition across r²SCAN+U+rVV10's least direct gap, at a point near k = (0.4, 0, 0), is weak: its Kane energy 2|p|²/m is 0.01 eV, as a mean over polarisations (0.02 across c and 0.00 along c). That is summed over the 4 transitions within about 0.03 eV of the lowest. No transition at that point up to 3.0 eV higher has a mean Kane energy of 1 eV.", "The polarisations' onsets lie close together: their spread, from where one reaches 1 per μm to where all do, is 0.04 eV.", "Up to 10 eV, the mean ε₂, smoothed by 0.1 eV, has peaks of 0.83 at 4.3 eV, 0.43 at 4.9 eV and 3.8 at 9.0 eV.", "In a magnet one shift for all transitions is crude, and those within an ion's own shell, which colour many such crystals, are missing. With uranium, spin–orbit coupling could lower the edge by anything from almost nothing to about 1.2 eV, and no value from this spectrum is corrected for that. If p, d or f levels of uranium form a band edge, spin–orbit coupling mixes them, which can brighten a weak or forbidden transition, though not one that parity forbids. r²SCAN+U+rVV10 misplaces the f levels of uranium, so the transitions from or to them are unreliable.", "The remaining notes are on the crystal's structure and ground state.", "The magnetic order is undecided, since the lowest states are too close to rank with confidence."]}, "run_times": {"this_property": ["HSE06 single point with band energies (18 atoms, 18 k-points, bands at 3 k-points, spin-polarised): 5.1 min on 16 vCPUs (Intel Xeon).", "HSE06 single point with band energies (18 atoms, 18 k-points, bands at 3 k-points, spin-polarised): 3.8 min on 32 vCPUs (Intel Xeon).", "PBEsol+U single point, 9 runs (18 atoms, 12 k-points, spin-polarised): 20 s to 9.4 min each on 4 vCPUs (Intel Xeon), summing to 42 min.", "PBEsol+U search for the lowest filling of the orbitals (18 atoms, 12 k-points, spin-polarised, light settings): 14 min on 4 vCPUs (Intel Xeon).", "r²SCAN+U+rVV10 single point with independent-particle optics, 2 runs (18 atoms, 75 k-points, spin-polarised): 60 s (1 k-point for the optics, 68 empty bands) and 9.4 min (127 empty bands, k·p interpolation between the k-points) on 16 vCPUs (Intel Xeon).", "Together these used 9.9 vCPU-hours."]}}